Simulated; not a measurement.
{"formula": "LuMn2", "space_group": "Cmcm", "property": "orbital make-up of the electronic states", "method": {"name": "r²SCAN, with Löwdin's projections of the states", "program": "our DFT code", "known_error": "In our tests on 61 crystals, our DFT code and VASP agreed within 0.05 eV on a centre and 1 point on a share nine times in ten, but another choice of orbitals often changes a share by 10 to 60% of itself, and typically moves a centre by 0.1 eV, or by 0.3 for an early metal's d and 0.7 for a metal's p."}, "notes": ["Our DFT code projects the states on free atoms' orbitals, made orthogonal by Löwdin's method, and our own script averages over energy, so counts and shares are approximate.", "A shell's centre is the mean energy of the middle 80% of its filled states, over all its element's atoms, and its marks are the means around their 10% and 90% points. Its count includes its share of the bonds, so a formally empty shell has one too.", "Energies are from the Fermi level, and states are counted down to −12 eV, or −17 for Lu 5d. A shell may have gaps between its marks, so its centre is a mean and needn't be a level. Weight in a distant band can pull a mark far out, and the centre too.", "Densities of states are of both spins, and are converged to about 5%, except beside narrow peaks and in dips. Those at the Fermi level are averaged over about 0.1 eV, so beside a steep edge they take in its tail.", "The rest of the states lies in shells that aren't named, such as most elements' outer s, or in no orbital, as between the atoms. Most metals' empty p shells aren't projected on, so their neighbours' counts and shares take in part of that weight.", "The d shell of Lu is wide enough to take in part of the neighbours' states, so its weight in the filled states and at the Fermi level can be too high.", "r²SCAN puts Lu's filled 4f levels too high, so their centre is too shallow.", "These states are calculated without spin–orbit coupling, which would split Lu 4f.", "The remaining notes are on the crystal's structure and ground state.", "r²SCAN can give a metal moments that are too large, or that the real one lacks, and can choose the wrong order.", "r²SCAN's large moments on Mn made several metals' volumes over 5% too large in our tests."], "caution": "The crystal's structure or ground state is in some doubt; see the notes after the results.", "structure": {"cell": {"a": 5.422, "b": 9.24, "c": 8.752}, "sites": [["Lu", "8f", 0, 0.33, 0.0635], ["Mn", "4a", 0, 0, 0], ["Mn", "4c", 0, 0.8156, 0.25], ["Mn", "8g", 0.2494, 0.0704, 0.25]], "relaxed_in": "r²SCAN", "starting_structure": "a calculated one from the Materials Project"}, "values": {"filled_shells": {"Lu 5d": {"electrons_per_atom": 2.5, "centre_eV": -1.82, "lower_mark_eV": -4.3, "upper_mark_eV": -0.3}, "Lu 4f": {"electrons_per_atom": 14.0, "centre_eV": -4.61, "lower_mark_eV": -4.7, "upper_mark_eV": -4.6}, "Mn 3d": {"electrons_per_atom": 5.6, "centre_eV": -2.98, "lower_mark_eV": -4.0, "upper_mark_eV": -1.0}}, "states_at_the_fermi_level_per_eV_per_atom": 0.72, "mean_states_per_eV_per_atom_in_ranges_from_the_fermi_level": {"−1.5 to 0 eV": 0.84, "−0.3 to 0 eV": 0.87, "0 to 0.3 eV": 0.74, "0 to 1.5 eV": 1.14}, "shares_at_the_fermi_level_percent": {"Mn 3d": 45, "Lu 5d": 35, "the rest": 20}, "states_at_the_fermi_level_per_eV_per_atom_of_its_element": {"Lu 5d": 0.76, "Lu 4f": 0.004, "Mn 3d": 0.48}}, "ground_state": {"method": "r²SCAN", "program": "our DFT code", "energy_above_hull_meV_per_atom": 15, "magnetic_order": "ferrimagnetic"}, "notes_on_the_results": {"notes": ["Within 1.5 eV of the Fermi level the density of states, per eV and atom and averaged over about 0.1 eV, is highest (1.62) at +1.15 eV. Within 1.5 eV of the Fermi level it is lowest (0.52) at the lower end of that range.", "The remaining notes are on the crystal's structure and ground state.", "The crystal's relaxation began in space group P6_3/mmc with 12 atoms in the primitive cell, and didn't keep that symmetry.", "The crystal lies 15 meV per atom above another structure of this formula, one built by analogy with a form of LuFe₂, in space group Fd-3m.", "Its opposed Mn moments are equal, as in an antiferromagnet, and it counts as ferrimagnetic only because no symmetry relates their sites.", "A non-collinear magnetic order, of which none was calculated, is likely to be lower."]}, "run_times": {"this_property": ["Our DFT code, r²SCAN single point with density of states (12 atoms, 256 k-points, 1,568-point k-mesh for the density of states, spin-polarised): 77 s on 16 vCPUs (AMD EPYC)."]}}